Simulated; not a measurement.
{"material": "amorphous SiO₂/largely crystalline HfO₂ with an oxide layer of 75% Tm and 25% Po", "family": "dipole layers between amorphous silica and largely crystalline hafnia", "design": {"dopant": "Po", "codopant": "Tm", "share": 75}, "added_cations_1e14_per_cm2": {"Po": 1.81, "Tm": 5.44}, "method": "Learned potentials made this structure. NEP89 quenched the two films, and PET-MAD relaxed them, and then, with every mass set to 25 u, melted the middle of the stack at 5000 K, held it at 3200 K for 4.5 ps, cooled it to 1400 K in 9 ps and then to 100 K, and relaxed it. r²SCAN in our DFT code at 500 eV (PAW, Γ point, dipole correction) then relaxed it for up to 12 steps, towards 0.12 eV/Å. Atoms tagged 0 stayed where the potentials put them, and those tagged 2 moved as one body. The undoped stacks' and crystalline oxides' values were calculated beforehand in our DFT code, with the same PAW files. A threshold shift is the vacuum step of a blank, which is the same stack with a layer of HfO₂, less this stack's. The learned potential is poor for open 4f shells, so it melted Lu in place of Tm, and only the DFT relaxation tells the two apart. There Tm is trivalent, with its 4f electrons held in the core, so their levels are left out of the gap.", "check_against_measurements": "This method missed its check: for six elements, differences between mean shifts were 0.32 V off, where 0.25 was allowed and predicting no change gives 0.44. That supports a large change's direction, and not its size. The other quantities are unchecked. No measured shift was compared for Po. No measured shift was compared for Tm.", "limits": "There is no silicon channel, gate metal or fixed charge, and the layer was put at the interface by hand. The potentials have no explicit long-range electrostatics. PET-MAD's energies favour large dipoles more than r²SCAN's do, so it probably exaggerates differences between layers. The slab's free faces can set its gap. The melt's height is fixed by an assumed volume for each oxide, which the added thickness mostly repeats.", "note": "This is one small glass. Its step scatters from glass to glass by 0.6 to 1.2 V, depending on the layer, so only the mean of many is a prediction. A state's shares are as our DFT code divides it among the atoms, and another division would give other shares.", "caution": "Some of these results are doubtful; see the notes after them.", "zero_of_the_shifts": "The blank only adds HfO₂ to HfO₂, which should shift nothing, yet its vacuum step lies 0.26 ± 0.05 V from that of the stack with no layer, for an unknown cause. So the zero of these shifts is unsure by about that much, and those from the blank were mostly more negative than the measured ones.", "threshold_shift_of_all_cells_V": {"mean": -0.529, "standard_error": 0.073, "cells": 125, "mean_from_the_stack_with_no_layer": -0.262}, "r2SCAN": {"vacuum_step_hafnia_less_silica_eV": -1.287, "slab_gap_eV": 3.425, "highest_filled_state_shares": {"O": 0.94, "Si": 0.0, "Hf": 0.06, "Tm": 0.0, "Po": 0.0}, "lowest_empty_state_shares": {"O": 0.48, "Si": 0.01, "Hf": 0.07, "Tm": 0.02, "Po": 0.43}, "threshold_shift_V": -0.008, "largest_force_left_eV_per_angstrom": 0.602, "dopants": {"Po": {"effective_coordination_number": 3.37, "oxygen_bond_angstrom": 2.052, "share_of_its_oxygens_on_Si": 0.43, "share_of_its_oxygens_on_Hf": 0.43}, "Tm": {"effective_coordination_number": 5.16, "oxygen_bond_angstrom": 2.205, "share_of_its_oxygens_on_Si": 0.42, "share_of_its_oxygens_on_Hf": 0.62}}, "Si_O_Si_bridges": 42, "oxygens_on_one_Si": 12, "O_O_bonds": 0}, "structure_from_the_learned_potentials": {"cell_angstrom": [10.5, 10.5, 29.0], "elements": "O O Si O O O O Si O O O Si O O O Si O Si Si O O O O O O O Si O Si Si O O O Si O O Si O Si O Si O O O O Si O O Si O Si O O O O Si O O Si O O Si Si O O Si Si O Si Si O O O O Hf O O O O O O O O O Hf Hf O Hf Hf O O Hf O Hf O O O Hf O Hf Hf O O O O O O Hf Hf O O O Hf Hf O O Hf O Hf O O Hf O O O Hf O O O O Hf Hf O Hf O O O Hf O O O O Hf Hf Tm Tm O Po Tm O O Tm O O O O O O O Po Tm O O Tm O", "tags": "100010011000011001001011001001101010111110011001111100111000010011110011221211122212221211122112112121212221221112121211222212211112221121112121111111111111111111111", "positions_angstrom": [[6.378, 8.966, 9.824], [10.329, 9.98, 5.362], [3.38, 1.358, 6.065], [6.757, 5.049, 8.259], [0.684, 9.28, 9.874], [6.169, 8.656, 5.562], [4.841, 9.188, 7.744], [3.519, 9.638, 11.947], [3.026, 2.378, 16.429], [3.032, 5.545, 5.137], [8.821, 7.913, 5.438], [7.364, 7.682, 6.105], [7.902, 3.769, 6.29], [8.469, 7.556, 10.332], [3.235, 2.03, 10.303], [0.332, 0.782, 6.18], [10.494, 8.426, 7.47], [4.247, 2.07, 9.035], [10.331, 9.633, 8.559], [9.469, 2.91, 8.286], [9.07, 4.436, 10.479], [4.723, 3.605, 8.886], [7.234, 7.979, 12.67], [5.322, 0.849, 9.295], [10.488, 4.592, 6.582], [1.016, 7.548, 5.171], [10.15, 3.655, 9.595], [3.54, 8.05, 5.799], [9.413, 3.357, 6.725], [4.51, 2.306, 15.766], [1.066, 6.785, 14.254], [0.295, 0.471, 7.784], [0.42, 2.704, 10.686], [10.304, 8.426, 5.84], [4.035, 8.436, 12.894], [1.853, 0.997, 5.745], [0.744, 8.838, 11.412], [0.901, 4.734, 12.473], [3.486, 2.065, 11.894], [6.301, 4.996, 13.088], [0.736, 3.117, 12.247], [9.912, 2.078, 5.858], [6.963, 6.157, 5.802], [5.388, 5.85, 10.362], [0.804, 4.678, 9.047], [3.625, 4.202, 5.903], [1.872, 6.428, 7.302], [1.873, 9.742, 12.123], [7.768, 8.471, 9.16], [3.919, 9.343, 10.371], [5.884, 4.559, 9.554], [9.734, 9.091, 12.142], [3.558, 1.579, 7.672], [3.666, 2.724, 5.213], [2.095, 2.348, 12.673], [5.067, 9.744, 9.262], [4.742, 3.601, 14.833], [4.324, 0.111, 5.598], [2.386, 6.914, 5.819], [5.187, 4.408, 6.27], [7.48, 7.823, 7.705], [8.627, 7.768, 11.952], [4.714, 9.126, 6.143], [2.556, 3.998, 7.126], [1.11, 7.277, 11.647], [0.521, 6.264, 12.804], [4.835, 4.368, 13.43], [4.05, 0.614, 12.35], [6.7, 4.818, 6.648], [1.29, 4.928, 7.538], [9.397, 6.51, 12.68], [8.765, 9.74, 8.96], [6.328, 5.693, 23.799], [1.077, 8.447, 22.038], [6.058, 3.383, 18.543], [1.069, 5.719, 21.847], [1.117, 7.464, 18.049], [2.695, 7.301, 19.979], [6.62, 1.702, 19.542], [4.581, 8.449, 22.027], [4.58, 0.474, 21.842], [6.328, 0.443, 23.794], [0.673, 4.884, 18.058], [2.825, 5.694, 23.793], [9.83, 9.567, 22.336], [8.076, 1.73, 23.431], [4.705, 4.839, 18.124], [8.076, 6.979, 23.429], [0.91, 0.638, 19.698], [1.218, 10.239, 17.796], [2.763, 4.744, 20.091], [4.577, 1.732, 23.425], [4.576, 3.198, 22.036], [4.783, 0.657, 19.712], [6.229, 4.525, 20.244], [9.827, 8.132, 23.863], [7.575, 6.782, 17.802], [8.239, 0.464, 19.666], [6.325, 8.134, 23.85], [4.452, 6.058, 19.752], [4.577, 6.984, 23.42], [0.33, 0.256, 15.147], [6.325, 2.884, 23.86], [4.474, 0.787, 15.158], [1.073, 3.195, 22.035], [9.824, 5.69, 23.799], [8.083, 8.444, 22.038], [0.62, 6.316, 16.47], [9.822, 4.314, 22.329], [9.824, 2.882, 23.856], [6.365, 7.029, 19.944], [9.852, 4.54, 20.248], [8.052, 5.807, 19.695], [2.824, 4.315, 22.329], [9.307, 1.342, 17.846], [2.831, 8.133, 23.85], [2.75, 8.627, 18.33], [9.831, 0.441, 23.808], [9.896, 3.208, 18.708], [4.464, 7.53, 18.262], [2.825, 2.883, 23.856], [2.83, 9.566, 22.325], [8.083, 0.468, 21.85], [4.578, 5.719, 21.843], [2.826, 10.127, 19.968], [1.076, 1.73, 23.428], [2.832, 0.442, 23.792], [8.028, 4.088, 18.386], [2.478, 5.703, 16.212], [6.4, 9.738, 20.168], [9.6, 10.21, 16.664], [6.327, 4.315, 22.33], [8.074, 3.19, 22.036], [1.074, 6.981, 23.427], [9.703, 1.877, 20.211], [9.584, 8.119, 16.182], [8.075, 5.718, 21.847], [0.918, 6.174, 19.766], [4.86, 10.081, 18.012], [4.205, 2.395, 19.056], [1.073, 0.472, 21.847], [6.621, 3.458, 10.523], [6.334, 9.567, 22.325], [6.296, 8.4, 18.436], [6.244, 0.03, 16.186], [9.268, 0.614, 13.498], [6.31, 8.411, 16.24], [7.907, 3.584, 12.093], [2.296, 0.326, 15.929], [7.801, 9.827, 17.932], [4.006, 5.761, 13.409], [3.136, 7.152, 14.804], [1.288, 2.374, 18.773], [2.858, 8.777, 16.2], [10.062, 2.558, 13.181], [9.897, 9.82, 20.131], [5.828, 2.27, 16.748], [7.69, 1.595, 12.46], [9.403, 5.434, 15.961], [7.937, 6.934, 15.803], [2.743, 3.824, 18.05], [8.195, 0.174, 15.273], [9.62, 6.993, 19.81], [5.453, 6.92, 12.114], [4.461, 3.281, 12.293]]}, "structure_after_r2SCAN": {"cell_angstrom": [10.5, 10.5, 29.0], "elements": "O O Si O O O O Si O O O Si O O O Si O Si Si O O O O O O O Si O Si Si O O O Si O O Si O Si O Si O O O O Si O O Si O Si O O O O Si O O Si O O Si Si O O Si Si O Si Si O O O O Hf O O O O O O O O O Hf Hf O Hf Hf O O Hf O Hf O O O Hf O Hf Hf O O O O O O Hf Hf O O O Hf Hf O O Hf O Hf O O Hf O O O Hf O O O O Hf Hf O Hf O O O Hf O O O O Hf Hf Tm Tm O Po Tm O O Tm O O O O O O O Po Tm O O Tm O", "tags": "100010011000011001001011001001101010111110011001111100111000010011110011221211122212221211122112112121212221221112121211222212211112221121112121111111111111111111111", "positions_angstrom": [[6.381, 9.002, 9.83], [10.329, 9.98, 5.362], [3.38, 1.358, 6.065], [6.757, 5.049, 8.259], [0.732, 9.264, 9.844], [6.169, 8.656, 5.562], [4.841, 9.188, 7.744], [3.578, 9.645, 11.847], [2.496, 2.078, 15.962], [3.032, 5.545, 5.137], [8.821, 7.913, 5.438], [7.364, 7.682, 6.105], [7.902, 3.769, 6.29], [8.41, 7.455, 10.259], [3.128, 2.034, 10.188], [0.332, 0.782, 6.18], [10.494, 8.426, 7.47], [4.239, 2.077, 9.018], [10.331, 9.633, 8.559], [9.469, 2.91, 8.286], [9.119, 4.32, 10.539], [4.723, 3.605, 8.886], [7.344, 7.792, 12.698], [5.328, 0.874, 9.296], [10.488, 4.592, 6.582], [1.016, 7.548, 5.171], [10.178, 3.608, 9.58], [3.54, 8.05, 5.799], [9.413, 3.357, 6.725], [4.006, 1.981, 15.382], [1.032, 6.564, 14.111], [0.295, 0.471, 7.784], [0.461, 2.565, 10.562], [10.304, 8.426, 5.84], [4.278, 8.534, 12.748], [1.853, 0.997, 5.745], [0.822, 8.717, 11.35], [0.933, 4.541, 12.361], [3.401, 2.049, 11.768], [6.205, 4.838, 13.167], [0.685, 2.936, 12.144], [9.912, 2.078, 5.858], [6.963, 6.157, 5.802], [5.347, 5.864, 10.35], [0.799, 4.678, 9.047], [3.625, 4.202, 5.903], [1.872, 6.428, 7.302], [1.929, 9.61, 12.121], [7.749, 8.464, 9.154], [3.851, 9.35, 10.247], [5.864, 4.58, 9.542], [9.772, 8.922, 12.026], [3.558, 1.579, 7.672], [3.666, 2.724, 5.213], [2.024, 2.146, 12.629], [5.065, 9.768, 9.24], [4.401, 3.375, 14.634], [4.324, 0.111, 5.598], [2.386, 6.914, 5.819], [5.187, 4.408, 6.27], [7.48, 7.823, 7.705], [8.686, 7.597, 11.86], [4.714, 9.126, 6.143], [2.556, 3.998, 7.126], [1.178, 7.142, 11.503], [0.594, 6.094, 12.638], [4.669, 4.295, 13.351], [4.107, 0.646, 12.132], [6.7, 4.818, 6.648], [1.29, 4.928, 7.538], [9.464, 6.318, 12.485], [8.776, 9.721, 9.013], [5.653, 5.402, 23.28], [0.403, 8.156, 21.52], [5.444, 3.044, 18.078], [0.395, 5.428, 21.328], [0.501, 7.173, 17.586], [2.096, 7.009, 19.504], [5.956, 1.414, 19.16], [3.907, 8.158, 21.508], [3.906, 0.182, 21.323], [5.654, 0.152, 23.276], [-0.008, 4.582, 17.568], [2.151, 5.403, 23.274], [9.156, 9.276, 21.817], [7.402, 1.438, 22.913], [4.117, 4.487, 17.626], [7.402, 6.687, 22.91], [0.214, 0.37, 19.21], [0.573, 9.933, 17.348], [2.108, 4.434, 19.578], [3.903, 1.44, 22.907], [3.902, 2.906, 21.518], [4.125, 0.355, 19.222], [5.594, 4.238, 19.736], [9.153, 7.84, 23.345], [7.009, 6.538, 17.285], [7.544, 0.147, 19.143], [5.651, 7.843, 23.332], [3.789, 5.714, 19.234], [3.903, 6.692, 22.902], [-0.23, 0.055, 14.792], [5.651, 2.593, 23.341], [3.902, 0.508, 14.688], [0.399, 2.903, 21.517], [9.15, 5.398, 23.28], [7.409, 8.152, 21.52], [0.224, 6.025, 15.979], [9.148, 4.022, 21.81], [9.15, 2.591, 23.338], [5.654, 6.733, 19.381], [9.171, 4.245, 19.726], [7.398, 5.529, 19.178], [2.15, 4.024, 21.81], [8.602, 1.015, 17.384], [2.156, 7.842, 23.331], [2.093, 8.392, 17.944], [9.156, 0.15, 23.289], [9.223, 2.916, 18.199], [3.747, 7.114, 17.603], [2.15, 2.592, 23.337], [2.156, 9.275, 21.806], [7.409, 0.177, 21.332], [3.904, 5.427, 21.324], [2.15, 9.857, 19.52], [0.401, 1.439, 22.909], [2.158, 0.151, 23.274], [7.37, 3.825, 17.827], [2.048, 5.269, 16.116], [5.746, 9.415, 19.625], [9.02, 9.89, 16.224], [5.653, 4.024, 21.812], [7.4, 2.899, 21.517], [0.4, 6.689, 22.909], [9.016, 1.587, 19.708], [9.076, 7.842, 15.707], [7.4, 5.427, 21.328], [0.254, 5.87, 19.259], [4.121, 9.7, 17.562], [3.559, 2.077, 18.556], [0.398, 0.18, 21.328], [6.621, 3.52, 10.513], [5.66, 9.275, 21.806], [5.59, 8.072, 17.873], [5.675, -0.404, 15.552], [8.911, 0.413, 13.136], [5.378, 7.951, 15.666], [7.86, 3.571, 12.082], [1.76, 0.03, 15.459], [7.079, 9.485, 17.336], [3.954, 5.752, 13.469], [3.357, 6.805, 15.309], [0.591, 2.063, 18.211], [2.258, 8.504, 15.849], [9.924, 2.362, 12.956], [9.209, 9.53, 19.599], [5.304, 1.781, 16.366], [7.434, 1.648, 12.32], [8.966, 5.167, 15.338], [7.547, 6.593, 15.291], [2.088, 3.521, 17.545], [7.67, -0.202, 14.77], [8.97, 6.701, 19.332], [5.441, 6.87, 12.148], [4.279, 3.362, 12.096]]}, "notes_on_the_results": {"known_limit": "Where our DFT code holds a lanthanide's 4f shell in the core, it uses pslibrary's PAW files with an added f projector. That projector was set by agreement with VASP, so a repeat in VASP isn't wholly independent. "}, "run_times": ["melt and quench of 2 cells with the learned potential PET-MAD, 64 runs (165 atoms): 2,279 to 7,648 s each on 4 vCPUs (AMD EPYC, Intel Xeon).", "r²SCAN relaxation in our DFT code, 127 runs (165 atoms): 363 to 1,879 s each on 16 vCPUs (AMD EPYC, Intel Xeon).", "HSE06 single point in our DFT code, 4 runs (165 atoms): 775 to 1,304 s each on 16 vCPUs (AMD EPYC, Intel Xeon)."]}